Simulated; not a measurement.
{"formula": "MgHfO3", "space_group": "Cmcm", "property": "infrared spectrum", "method": {"name": "r²SCAN, from the harmonic vibrations at Γ and the Born charges", "program": "dft", "known_error": "In our tests of r²SCAN on 200 measured infrared and Raman lines of 41 crystals, half of the frequencies were within 1.6% and nine in ten within 7%, soft ones worst, but no intensity was compared with a measurement."}, "notes": ["By symmetry, the optical modes are 7Ag + 7B1g + 4B2g + 6B3g, seen in Raman spectra alone; 9B1u + 10B2u + 8B3u, seen in infrared spectra alone; and 6Au, seen in neither.", "Only a few kinds of bond are examined in naming a mode's motion, so it may also stretch others.", "The lines are at their harmonic, transverse frequencies, and a negative one is imaginary. Stability away from Γ wasn't calculated. Intensities are areas, averaged over directions and for a mole of the formula as it's written. A relative one has the largest as 100, and is null where symmetry forbids the line. Brackets give the direction of the field that is absorbed. Only the main shares of the kinetic energy are given.", "The values leave out spin–orbit coupling.", "The remaining notes are on the crystal's structure and ground state.", "The gap in r²SCAN is typically 20 to 30% too narrow, by our tests."], "caution": "Some of these results are doubtful; see the notes after them.", "values": {"infrared_active_lines": 27, "strongest_line_cm-1": null, "as_calculated_for_the_unstable_structure": {"strongest_line_cm-1": 195, "its_intensity_km_per_mol": 615, "total_intensity_km_per_mol": 5266, "highest_polar_longitudinal_frequency_cm-1": 786, "lines": [{"frequency_cm-1": -217, "symmetry": "B1g", "relative_intensity": null, "raman_active": true, "kinetic_energy": "O 90%", "motion": "stretches Mg–O"}, {"frequency_cm-1": -135, "symmetry": "B1u (∥ c)", "relative_intensity": 67, "raman_active": false, "kinetic_energy": "Mg 54%, O 40%", "motion": "stretches Mg–O"}, {"frequency_cm-1": -29, "symmetry": "B1u (∥ c)", "relative_intensity": 1, "raman_active": false, "kinetic_energy": "O 55%, Hf 36%"}, {"frequency_cm-1": 68, "symmetry": "Au", "relative_intensity": null, "raman_active": false, "kinetic_energy": "Hf 94%"}, {"frequency_cm-1": 95, "symmetry": "B3u (∥ a)", "relative_intensity": 44, "raman_active": false, "kinetic_energy": "Hf 64%, O 29%"}, {"frequency_cm-1": 112, "symmetry": "B2u (∥ b)", "relative_intensity": 5, "raman_active": false, "kinetic_energy": "Hf 63%, Mg 25%"}, {"frequency_cm-1": 121, "symmetry": "Au", "relative_intensity": null, "raman_active": false, "kinetic_energy": "Hf 91%"}, {"frequency_cm-1": 142, "symmetry": "Au", "relative_intensity": null, "raman_active": false, "kinetic_energy": "Hf 50%, O 50%"}, {"frequency_cm-1": 142, "symmetry": "B1u (∥ c)", "relative_intensity": 18, "raman_active": false, "kinetic_energy": "Hf 50%, O 26%, Mg 24%"}, {"frequency_cm-1": 143, "symmetry": "B3g", "relative_intensity": null, "raman_active": true, "kinetic_energy": "Mg 75%, O 25%", "motion": "stretches Mg–O"}, {"frequency_cm-1": 151, "symmetry": "B2u (∥ b)", "relative_intensity": 0, "raman_active": false, "kinetic_energy": "Hf 68%, O 31%"}, {"frequency_cm-1": 152, "symmetry": "B3u (∥ a)", "relative_intensity": 3, "raman_active": false, "kinetic_energy": "Hf 56%, Mg 24%, O 21%"}, {"frequency_cm-1": 174, "symmetry": "B2g", "relative_intensity": null, "raman_active": true, "kinetic_energy": "O 100%", "motion": "stretches Mg–O"}, {"frequency_cm-1": 184, "symmetry": "B1u (∥ c)", "relative_intensity": 0, "raman_active": false, "kinetic_energy": "Hf 69%, O 24%"}, {"frequency_cm-1": 188, "symmetry": "B2u (∥ b)", "relative_intensity": 6, "raman_active": false, "kinetic_energy": "O 62%, Mg 30%"}, {"frequency_cm-1": 195, "symmetry": "B3u (∥ a)", "relative_intensity": 100, "raman_active": false, "kinetic_energy": "Mg 55%, O 38%", "motion": "stretches Mg–O"}, {"frequency_cm-1": 195, "symmetry": "B1u (∥ c)", "relative_intensity": 0, "raman_active": false, "kinetic_energy": "Mg 42%, Hf 36%, O 22%"}, {"frequency_cm-1": 203, "symmetry": "B3g", "relative_intensity": null, "raman_active": true, "kinetic_energy": "Mg 73%, O 27%", "motion": "stretches Mg–O"}, {"frequency_cm-1": 217, "symmetry": "Ag", "relative_intensity": null, "raman_active": true, "kinetic_energy": "Mg 98%"}, {"frequency_cm-1": 222, "symmetry": "B1g", "relative_intensity": null, "raman_active": true, "kinetic_energy": "Mg 86%", "motion": "stretches Mg–O"}, {"frequency_cm-1": 238, "symmetry": "B2u (∥ b)", "relative_intensity": 43, "raman_active": false, "kinetic_energy": "O 49%, Hf 27%, Mg 24%"}, {"frequency_cm-1": 250, "symmetry": "B1u (∥ c)", "relative_intensity": 26, "raman_active": false, "kinetic_energy": "O 38%, Mg 37%, Hf 25%"}, {"frequency_cm-1": 260, "symmetry": "B1g", "relative_intensity": null, "raman_active": true, "kinetic_energy": "Mg 85%"}, {"frequency_cm-1": 260, "symmetry": "B3u (∥ a)", "relative_intensity": 26, "raman_active": false, "kinetic_energy": "O 80%"}, {"frequency_cm-1": 272, "symmetry": "Au", "relative_intensity": null, "raman_active": false, "kinetic_energy": "Hf 62%, O 38%"}, {"frequency_cm-1": 276, "symmetry": "B2u (∥ b)", "relative_intensity": 69, "raman_active": false, "kinetic_energy": "O 52%, Mg 24%, Hf 24%", "motion": "stretches Mg–O"}, {"frequency_cm-1": 278, "symmetry": "Ag", "relative_intensity": null, "raman_active": true, "kinetic_energy": "O 53%, Mg 47%"}, {"frequency_cm-1": 279, "symmetry": "B3u (∥ a)", "relative_intensity": 16, "raman_active": false, "kinetic_energy": "Hf 56%, Mg 30%"}, {"frequency_cm-1": 333, "symmetry": "B2u (∥ b)", "relative_intensity": 1, "raman_active": false, "kinetic_energy": "O 82%, Hf 15%", "motion": "stretches Mg–O"}, {"frequency_cm-1": 335, "symmetry": "B3u (∥ a)", "relative_intensity": 53, "raman_active": false, "kinetic_energy": "O 63%, Mg 34%", "motion": "stretches Mg–O"}, {"frequency_cm-1": 342, "symmetry": "Ag", "relative_intensity": null, "raman_active": true, "kinetic_energy": "O 99%"}, {"frequency_cm-1": 349, "symmetry": "B3g", "relative_intensity": null, "raman_active": true, "kinetic_energy": "O 71%, Mg 29%"}, {"frequency_cm-1": 365, "symmetry": "B3u (∥ a)", "relative_intensity": 0, "raman_active": false, "kinetic_energy": "O 40%, Mg 31%, Hf 29%"}, {"frequency_cm-1": 371, "symmetry": "B2u (∥ b)", "relative_intensity": 35, "raman_active": false, "kinetic_energy": "Mg 71%, O 16%", "motion": "stretches Mg–O"}, {"frequency_cm-1": 374, "symmetry": "B1g", "relative_intensity": null, "raman_active": true, "kinetic_energy": "O 87%", "motion": "stretches Mg–O"}, {"frequency_cm-1": 374, "symmetry": "Ag", "relative_intensity": null, "raman_active": true, "kinetic_energy": "O 54%, Mg 46%", "motion": "stretches Mg–O"}, {"frequency_cm-1": 404, "symmetry": "B1u (∥ c)", "relative_intensity": 50, "raman_active": false, "kinetic_energy": "O 81%, Mg 17%", "motion": "stretches Mg–O"}, {"frequency_cm-1": 414, "symmetry": "B1g", "relative_intensity": null, "raman_active": true, "kinetic_energy": "O 95%"}, {"frequency_cm-1": 419, "symmetry": "Au", "relative_intensity": null, "raman_active": false, "kinetic_energy": "O 100%", "motion": "stretches Hf–O"}, {"frequency_cm-1": 444, "symmetry": "B3g", "relative_intensity": null, "raman_active": true, "kinetic_energy": "O 83%, Mg 17%", "motion": "stretches Mg–O"}, {"frequency_cm-1": 470, "symmetry": "Ag", "relative_intensity": null, "raman_active": true, "kinetic_energy": "O 96%", "motion": "stretches Mg–O"}, {"frequency_cm-1": 475, "symmetry": "B3u (∥ a)", "relative_intensity": 40, "raman_active": false, "kinetic_energy": "O 96%", "motion": "stretches Hf–O"}, {"frequency_cm-1": 477, "symmetry": "B2u (∥ b)", "relative_intensity": 18, "raman_active": false, "kinetic_energy": "O 92%", "motion": "stretches Mg–O"}, {"frequency_cm-1": 508, "symmetry": "Ag", "relative_intensity": null, "raman_active": true, "kinetic_energy": "O 99%"}, {"frequency_cm-1": 515, "symmetry": "B3g", "relative_intensity": null, "raman_active": true, "kinetic_energy": "O 97%"}, {"frequency_cm-1": 523, "symmetry": "B2g", "relative_intensity": null, "raman_active": true, "kinetic_energy": "O 100%", "motion": "stretches Hf–O"}, {"frequency_cm-1": 526, "symmetry": "B2u (∥ b)", "relative_intensity": 50, "raman_active": false, "kinetic_energy": "O 90%", "motion": "stretches Hf–O and Mg–O"}, {"frequency_cm-1": 548, "symmetry": "Ag", "relative_intensity": null, "raman_active": true, "kinetic_energy": "O 96%", "motion": "stretches Mg–O"}, {"frequency_cm-1": 549, "symmetry": "B1g", "relative_intensity": null, "raman_active": true, "kinetic_energy": "O 100%", "motion": "stretches Hf–O"}, {"frequency_cm-1": 554, "symmetry": "B1u (∥ c)", "relative_intensity": 35, "raman_active": false, "kinetic_energy": "O 97%", "motion": "stretches Hf–O"}, {"frequency_cm-1": 578, "symmetry": "Au", "relative_intensity": null, "raman_active": false, "kinetic_energy": "O 97%", "motion": "stretches Hf–O"}, {"frequency_cm-1": 593, "symmetry": "B2u (∥ b)", "relative_intensity": 70, "raman_active": false, "kinetic_energy": "O 94%", "motion": "stretches Hf–O"}, {"frequency_cm-1": 613, "symmetry": "B1u (∥ c)", "relative_intensity": 78, "raman_active": false, "kinetic_energy": "O 98%", "motion": "stretches Hf–O"}, {"frequency_cm-1": 642, "symmetry": "B2g", "relative_intensity": null, "raman_active": true, "kinetic_energy": "O 100%", "motion": "stretches Hf–O"}, {"frequency_cm-1": 773, "symmetry": "B1g", "relative_intensity": null, "raman_active": true, "kinetic_energy": "O 100%", "motion": "stretches Hf–O"}, {"frequency_cm-1": 809, "symmetry": "B3g", "relative_intensity": null, "raman_active": true, "kinetic_energy": "O 97%", "motion": "stretches Hf–O"}, {"frequency_cm-1": 815, "symmetry": "B2g", "relative_intensity": null, "raman_active": true, "kinetic_energy": "O 100%", "motion": "stretches Hf–O"}]}}, "structure": {"cell": {"a": 7.812, "b": 7.741, "c": 7.769}, "sites": [["Mg", "4c", 0, 0.0193, 0.25], ["Mg", "4c", 0, 0.4533, 0.25], ["Hf", "8d", 0.25, 0.25, 0], ["O", "8e", 0.3366, 0, 0], ["O", "8f", 0, 0.1694, 0.569], ["O", "8g", 0.1671, 0.2296, 0.25]], "relaxed_in": "r²SCAN", "starting_structure": "a guess, made by putting other elements into another crystal's structure, and relaxing or resizing it with learned potentials"}, "ground_state": {"method": "r²SCAN", "program": "dft", "energy_above_hull_meV_per_atom": 201, "magnetic_order": "none"}, "notes_on_the_results": {"notes": ["No line or strength counts as a value, since the structure is unstable.", "The Born charges, as means over directions and each element's atoms, are 2.23 for Mg, 5.39 for Hf and −2.54 for O. A line's dipole needn't follow from the mean Born charges, since their principal values run from −4.21 to −1.62 for O.", "An imaginary frequency means that in r²SCAN the crystal would distort along that vibration. Moving the atoms along the vibration at 217i cm⁻¹ would lower the space group to P2_1/m.", "The remaining notes are on the crystal's structure and ground state.", "Another structure of this formula, one from Alexandria in space group R3c, lies 169 meV per atom below the crystal."]}, "run_times": {"this_property": ["r²SCAN DFPT Γ-point phonons, permittivity and Born charges with their ground state (20 atoms, 36 k-points, further k-points of its own for the field's response): 72 s on 16 vCPUs (Intel Xeon)."]}}